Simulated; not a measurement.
{"formula": "RbAm2Cl6", "space_group": "P-31m", "property": "magnetic ground state among collinear orders", "method": {"name": "r²SCAN+rVV10", "program": "dft", "known_error": "On compounds of Ce, Yb and the actinides in our tests, it told rightly whether a magnet has a net moment or is an antiferromagnet in 29 of 41, and gave moments to 30 of 43 that have no magnetic order."}, "notes": ["The moments are spins alone, and a site's is that within a sphere whose radius is about 0.4 of its atom's shortest bond.", "The values with spin–orbit coupling rest on a further run, with no atom moved and the spins started along c. All the others leave it out.", "The polarisation is averaged over about 0.1 eV.", "Nearly all the compounds of Am from which the hull is built are copies of like elements' compounds, so a missing competing phase is likelier than usual.", "A partly filled 5f shell has several states in r²SCAN, and a calculation can end in one that is up to 0.1 eV per atom above the lowest, with another gap and another ranking of the magnetic orders. In our tests, r²SCAN's volumes for metals with moments on americium ran from 4 to 15% too large. In our tests against measurement, r²SCAN bound trivalent americium too weakly, by about 0.8 eV for each Am atom, and tetravalent by 0.4. So it can make americium divalent where it really isn't.", "The moments on americium are the spins alone, without the orbital moment. In trivalent americium, the usual kind, the orbital moment cancels the spin, so americium may really have no moment.", "Without a U, r²SCAN+rVV10 can turn an insulating oxide or halide with moments into a metal.", "r²SCAN+rVV10 can give a metal moments that are too large, or that the real one lacks, and can choose the wrong order."], "caution": "Some of these results are doubtful; see the notes after them.", "structure": {"cell": {"a": 7.315, "c": 6.62}, "sites": [["Rb", "1a", 0, 0, 0], ["Am", "2d", "1/3", "2/3", 0.5], ["Cl", "6k", 0.3762, 0, 0.2622]], "relaxed_in": "r²SCAN+rVV10", "starting_structure": "a guess, made by putting other elements into another crystal's structure, with its cell estimated from like compounds, by learned potentials and a fit to DFT's volumes"}, "values": {"magnetic_order": "ferromagnetic", "kind_of_order_is_decided_in_this_method": false, "net_moment_μB_per_formula_unit": 13.0, "magnetisation_T": 0.49, "site_moments_μB": {"Am": 6.15}, "spin_polarisation_at_fermi_level_percent": 100, "whole_band_gap_of_the_insulating_spin_eV": 6.18, "with_spin_orbit": {"sizes_of_spin_moments_μB": {"Am": 5.98}, "net_spin_moment_μB_per_formula_unit": 12.71}, "without_it_on_the_same_k_points": {"sizes_of_spin_moments_μB": {"Am": 6.15}, "net_spin_moment_μB_per_formula_unit": 13.0}, "list_of_orders_from_another_structure_or_filling": [{"order": "parallel spins", "energy_meV_per_magnetic_atom": 0}, {"order": "spins opposed in none of the Am–Am pairs at 4.22 Å, none at 4.24 Å and all at 6.62 Å", "energy_meV_per_magnetic_atom": 0.0}, {"order": "spins opposed in none of the Am–Am pairs at 4.22 Å, all at 4.24 Å and all at 6.62 Å", "energy_meV_per_magnetic_atom": 3.6}, {"order": "spins opposed in all of the Am–Am pairs at 4.22 Å, none at 4.24 Å and none at 6.62 Å", "energy_meV_per_magnetic_atom": 18.8}]}, "ground_state": {"method": "r²SCAN+rVV10", "program": "dft", "energy_above_hull_meV_per_atom": 57}, "notes_on_the_results": {"notes": ["By their coarse meshes of k-points, the list's energies can be several meV off.", "The runs in the list of orders had another structure, spin state or filling of the orbitals than the ground state, so their energies don't measure the coupling of its spins.", "The magnetic order is undecided, since the lowest states are too close to rank with confidence. One of them has opposed spins and no net moment, and the values are for another.", "This is the lowest state found from 18 collinear starts. The list's distances and energies, per Am, are from rougher runs with fewer k-points, on one structure close to the final one. With the two compared states relaxed and with the full k-points, the best other state lies 0.1 meV per Am higher. The list leaves out further states, from +38 up.", "Parallel spins gain 22 meV per Am on leaving the crystal's symmetry, under which the electrons share a degenerate level's orbitals equally. That comes from filling some of those orbitals rather than others, together with the distortion, and mostly from the filling if the atoms hardly move.", "Spin–orbit coupling, which the search of orders leaves out, splits an f shell's levels by itself, so the real crystal may gain nothing by distorting.", "A distortion to a lower symmetry strains the crystal by up to 1.1% and shifts atoms by up to 0.06 Å, which is averaged out in the structure that is given.", "It is a half-metal, with its gap in the minority spin. DFT can miss strong correlation in the 5f bands of americium, so the real states at the Fermi level may be quite different.", "Spin–orbit coupling takes the ground state's density of states at the Fermi level from 0.53 to 1.54 per eV per atom. So large a change may come from a sharp peak, and is then unreliable."]}}